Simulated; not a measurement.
{"property": "binding of a point defect to a dislocation", "host": "AlAs", "host_structure": "zinc-blende", "dislocation": "perfect 60° dislocation", "burgers_vector": "1/2⟨110⟩, 4.02 Å long", "line": "⟨110⟩", "glide_plane": "{111}", "core": "As core", "form": "glide set, with a 5/7 ring and a single period (rings as seen along the line)", "defect": "Mn in place of Al", "series": ["Substitutes for Al, and its vacancy, at the perfect 60° dislocation (As core) in AlAs, by defect", "Mn in place of Al at the dislocations of AlAs, by dislocation"], "definition": "The defect's energy in the perfect crystal less that at its best place found at the core, each over the same cell without it, so that a positive value means attraction. The defect is defined by the atoms added and removed, and may take any shape. The main value has the Fermi level at the middle of each method's own gap, and on each side the charge that HSE06 makes stable there, among those found. The cores' own bands keep their filling.", "cell": "A periodic cell of 576 atoms, 16.1 Å long along the line, has two straight dislocations of opposite sign. Each lies 20 Å from the nearest other, and the cell was strained to cancel its mean stress, except along the line. They were begun undissociated, and the cell is too small for widely split partials. The two cores are chemically unlike, and can carry opposite charges, which shifts each one's electrostatic potential. One dislocation takes the defect.", "method": "Plane-wave PAW DFT in our DFT code, at 0 K, with no vibrations or spin–orbit coupling. Every run has a cutoff of 330 eV (the middle of its fade, and below the program's default for many elements), with our DFT code's larger frozen core for As, and Gaussian smearing of 0.01 eV. r²SCAN relaxed the structures, at its own lattice. The values in HSE06 and a dielectric-dependent r²SCAN hybrid (12.1% exact exchange, which is 1/ε∞ in r²SCAN) are single points on those. Each supercell's energy follows our DFT code's search for lower electronic states, magnetic ones included. The reference is a perfect supercell of 576 atoms with the same length along the line. Forces are under 0.02 eV/Å, at the k-point (¼, ¼, ¼). Charged cells have Kumagai and Oba's correction, with r²SCAN's static permittivity (a mean of 10.3), and the two cells are aligned by the potential at the atoms farthest from the cores. A charge counts only where our own test finds its carriers bound to the defect, and not spread through the cell or along a core. A carrier that only a hybrid's own relaxation would trap is missed.", "search": "At the core the learned potential PET-OMat made 55 relaxations, from unlike sites and from random leaps. At each charge of the main search another learned potential relaxed 35 starts. DFT relaxed 35 structures: the lowest of those and some sites picked for their strain or bonding, and at other charges its own lowest and some with a bond opened, and some in or beside the form in which the clean core traps a pair of carriers. The perfect crystal was searched likewise, with 5 in DFT.", "known_errors": "This kind of calculation missed its small check against measurements. In Si, r²SCAN binds neutral O 44% and neutral B 90% more strongly than measured, and neutral Au 53% more weakly, though measurements average over sites. A weaker check of sites, mostly against images of nitride alloys, passed with 9 of 10: in eight cases in GaN, AlN and diamond (four from one experiment) r²SCAN puts the solute on the observed side of the core, as its size alone would, and in GaN it picks the dislocation that gathers more Al, but not the one that gathers more Mg. Binding energies in other hosts, and the charge levels, are unchecked. In 15 repeats, a cell with 1.8 times the atoms changed r²SCAN's binding by 0.025 eV (3%) on average, and by up to 0.08 eV (20%) for a charged dopant in GaAs. In 5, a longer line changed it by 0.016 eV (1%) on average. In 29 random cases, two searches from different seeds, one twice as wide and neither with exchanges of atoms, gave main values within 0.05 eV in 25. For a vacancy and an interstitial in SiC they differed by 0.6 and 0.7 eV (19 and 66%). In 6 cases the energy at some charge differed by over 0.1 eV, so the other charges and the levels are less sure. On 67 bindings in 14 semiconductors, r²SCAN in VASP differed by 0.024 eV (2%) on average, and at most by 0.18 eV (43%), for Cu in InP. That leaves out five in which VASP ended in another spin state, and those in which it gave no value. In 58 tests of r²SCAN, PBEsol and RPBE on small cells, these settings gave forces within 0.5% of those at 600 eV with the default cores.", "doubts": ["A charged defect's binding here includes the electrostatic potential of a charged line, which depends on the distance to the other core, and in a real crystal on its screening."], "charge": {"at_the_core": 1, "in_the_perfect_crystal": -1}, "binding_energy_eV": {"r²SCAN": 0.34, "HSE06": 0.6, "dielectric-dependent r²SCAN hybrid": 0.48}, "agreement": "All find attraction. They span 0.26 eV, or 55% of their mean size.", "by_charge": {"+3": {"r²SCAN at the core": "4 As at 2.53–2.72 Å, 5.0 μB, but not stable while the clean core is neutral, so the core itself may hold these carriers", "r²SCAN in the perfect crystal": "not calculated"}, "+2": {"r²SCAN at the core": "5 As at 2.48–2.82 Å, 4.0 μB, but not stable while the clean core is neutral, so the core itself may hold these carriers", "r²SCAN in the perfect crystal": "4 As at 2.47 Å, 2.0 μB, and metastable, as freeing carriers to a band gains 0.13 eV"}, "+1": {"r²SCAN at the core": "4 As at 2.55–2.65 Å, 5.0 μB", "r²SCAN in the perfect crystal": "4 As at 2.47–2.48 Å, 3.0 μB", "binding_eV": {"r²SCAN": 1.72, "HSE06": 2.32}}, "0": {"r²SCAN at the core": "5 As at 2.44–2.67 Å, 4.0 μB", "r²SCAN in the perfect crystal": "4 As at 2.49 Å, 4.0 μB", "binding_eV": {"r²SCAN": 0.91, "HSE06": 0.95}}, "−1": {"r²SCAN at the core": "4 As at 2.55–2.65 Å, 5.0 μB", "r²SCAN in the perfect crystal": "4 As at 2.51 Å, 5.0 μB", "binding_eV": {"r²SCAN": 0.42, "HSE06": 0.48}}, "−2": {"r²SCAN at the core": "leaves electrons in a band", "r²SCAN in the perfect crystal": "leaves electrons in a band"}}, "charge_levels": {"about": "Transitions between the charges that count, in eV above the perfect crystal's valence edge, so with no shallow, hydrogen-like ones. HSE06 has only the charges that r²SCAN makes stable, or nearly so, in or near its gap, at the core or in the crystal. The core's are given only within the window in which the clean core stays neutral, as judged by the clean array's bands and by opening or forming a bond to trap two carriers, with like trials of one. Here it's narrowed by a deeper trap, which separate runs found by relaxing a guest's charged form without the guest.", "r²SCAN": {"crystal's_gap": 1.81, "in_the_perfect_crystal": {"+1/0": 0.06, "0/−1": 0.38}, "window": [0.59, 1.35], "at_the_core": {"+1/−1": 0.86}, "binding_eV_with_the_Fermi_level_at_the_window's_ends": [0.97, 0.42]}, "HSE06": {"crystal's_gap": 2.09, "in_the_perfect_crystal": {"+1/0": 0.03, "0/−1": 0.34}, "window": [0.83, 1.65], "at_the_core": {"+1/−1": 1.1}, "binding_eV_with_the_Fermi_level_at_the_window's_ends": [1.03, 0.48]}}, "by_place": {"about": "r²SCAN's binding at each unlike place that it relaxed, with the charge 0 there and in the perfect crystal. It leaves out 3 where the defect didn't hold that charge or the other dislocation changed, which may be lower.", "columns": ["x from the core's middle (Å)", "y", "the clean site's volume (% over the crystal's)", "nearest atoms", "binding (eV)"], "rows": [[-1.9, 0.7, -3.4, "5 As at 2.44–2.67 Å", 0.91], [0.9, 3.9, 9.2, "4 As at 2.55–2.65 Å", 0.75], [2.9, 0.8, 0.1, "4 As at 2.42–2.58 Å", 0.68], [-8.4, 10.8, 0.1, "4 As at 2.49 Å", 0.09, "between the dislocations"]]}, "structures_in_r²SCAN": {"about": "Of the main states. Atoms are given in Å from the guest, with z along the line, and at the core y normal to {111}. The crystal's nearest neighbours are 2.46 Å apart. A Löwdin charge depends on its basis, and suits only a comparison of the two places.", "clean_core": {"period_ang": 4.02, "in_8.03_ang_of_line": {"rings_of_3_4_5_or_7_atoms": {"5": 2, "7": 6}, "atoms_without_their_four_usual_neighbours": {"As bonded to 2 Al and 1 As": 2, "As bonded to 3 Al and 1 As": 2}}, "shortest_and_longest_bonds_ang": {"Al–As": [2.38, 2.6], "As–As": [2.46, 2.46]}, "least_and_greatest_bond_angle_deg": [81, 135]}, "at_the_core": {"ang_from_the_core's_middle": 4.0, "side": "away from the extra half-plane (stretched)", "clean_site's_Voronoi_volume_percent_over_the_crystal's": 9.2, "clean_site's_neighbours": {"As": 4}, "electron's_potential_energy_at_the_clean_site_over_the_far_atoms'_eV": -0.4, "nearest_atoms": "4 As at 2.55–2.65 Å", "ang_off_its_site": 0.13, "host_atoms_that_moved_over_0.3_bonds": 1, "Lowdin_charge_e": 1.12, "moment_added_to_the_cell_muB": 5.0, "guest's_Hirshfeld_moment_muB": 4.52, "charge_correction_eV": 0.06, "atoms": ["Mn 0.00 0.00 0.00", "As 1.41 -0.73 -1.99", "As 0.06 2.60 -0.09", "As 1.44 -0.70 2.06", "As -2.54 -0.73 -0.21", "Al 0.14 0.05 3.99", "Al 0.12 -0.01 -4.04", "Al -3.64 0.18 1.78", "Al 2.01 -3.09 -1.76", "Al -1.10 3.47 1.87", "Al -1.10 3.46 -2.10", "Al 3.72 0.17 -1.94", "Al 2.37 3.49 -0.03", "Al 1.96 -3.06 2.22", "Al -3.65 0.17 -2.21", "Al 3.75 0.19 2.12"]}, "in_the_perfect_crystal": {"nearest_atoms": "4 As at 2.51 Å", "ang_off_its_site": 0.0, "host_atoms_that_moved_over_0.3_bonds": 0, "Lowdin_charge_e": 1.09, "moment_added_to_the_cell_muB": 5.0, "guest's_Hirshfeld_moment_muB": 4.4, "charge_correction_eV": 0.07, "atoms": ["Mn 0.00 0.00 0.00", "As 1.19 -0.84 2.05", "As 1.19 -0.84 -2.04", "As 0.00 2.51 0.00", "As -2.37 -0.84 0.00", "Al 0.03 -0.02 -4.00", "Al 0.03 -0.02 4.01", "Al -1.14 3.29 -1.99", "Al -3.48 -0.02 -1.99", "Al -3.48 -0.02 1.99", "Al -1.14 3.29 1.99", "Al 2.30 3.29 0.00", "Al 3.47 -0.02 2.02", "Al -2.33 -3.27 0.00", "Al 1.17 -3.26 2.02", "Al 3.47 -0.02 -2.02", "Al 1.17 -3.27 -2.02"]}}, "run_times": ["r²SCAN relaxation of the host alone in the dipole's cell, with a search for lower electronic states, in our DFT code (576 atoms): 31 s on one H100.", "a search of a defect's sites and shapes, with the learned potential PET-OMat, 2 runs (576 atoms): 200 to 254 s each on 16 vCPUs (AMD EPYC).", "r²SCAN relaxation of the defect in the dipole's cell, with a search for lower electronic states, in our DFT code, 35 runs (576 atoms): 52 to 120 s each on one H100.", "relaxations with a learned potential, and not DFT, 11 runs (576 atoms): 4 to 12 s each on one shared H100.", "r²SCAN relaxation of the host after the guest has left, in the dipole's cell, with a search for lower electronic states, in our DFT code, 8 runs (576 atoms): 31 to 52 s each on one H100.", "HSE06 single point of the defect in the dipole's cell, with a search for lower electronic states, in our DFT code, 5 runs (576 atoms): 98 to 146 s each on one H100.", "HSE06 single point of the host alone in the dipole's cell, with a search for lower electronic states, in our DFT code (576 atoms): 49 s on one H100.", "r²SCAN relaxation of carriers that the clean core traps, in the dipole's cell, with a search for lower electronic states, in our DFT code, 8 runs (576 atoms): 31 to 216 s each on one H100.", "HSE06 single point of carriers that the clean core traps, in the dipole's cell, with a search for lower electronic states, in our DFT code, 2 runs (576 atoms): 49 to 68 s each on one H100.", "dielectric-dependent r²SCAN hybrid single point of the defect in the dipole's cell, with a search for lower electronic states, in our DFT code (576 atoms): 112 s on one H100.", "dielectric-dependent r²SCAN hybrid single point of the host alone in the dipole's cell, with a search for lower electronic states, in our DFT code (576 atoms): 70 s on one H100.", "r²SCAN relaxation of the host alone in the perfect supercell, with a search for lower electronic states, in our DFT code (576 atoms): 24 s on one H100.", "r²SCAN relaxation of the defect in the perfect supercell, with a search for lower electronic states, in our DFT code, 5 runs (576 atoms): 51 to 74 s each on one H100.", "HSE06 single point of the defect in the perfect supercell, with a search for lower electronic states, in our DFT code, 4 runs (576 atoms): 94 to 199 s each on one H100.", "HSE06 single point of the host alone in the perfect supercell, with a search for lower electronic states, in our DFT code (576 atoms): 50 s on one H100.", "dielectric-dependent r²SCAN hybrid single point of the defect in the perfect supercell, with a search for lower electronic states, in our DFT code (576 atoms): 115 s on one H100.", "dielectric-dependent r²SCAN hybrid single point of the host alone in the perfect supercell, with a search for lower electronic states, in our DFT code (576 atoms): 72 s on one H100."]}